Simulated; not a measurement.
{"formula": "FrPtP", "space_group": "P2_1/c", "property": "band gap", "method": {"name": "HSE06, without phonons or spin–orbit coupling, but for the values that name the coupling", "program": "dft", "known_error": "In our tests HSE06 closed several narrow gaps, of up to 0.3 eV, and an optical one of 0.75 eV. A zero can also be false where the real crystal has a lower symmetry."}, "notes": ["The remaining notes are on the crystal's structure and ground state.", "Nearly all the compounds of Fr from which the hull is built are copies of like elements' compounds, so a missing competing phase is likelier than usual."], "structure": {"cell": {"a": 7.477, "b": 6.768, "c": 7.482, "beta": 114.1}, "sites": [["Fr", "4e", 0.1484, 0.132, 0.3674], ["Pt", "4e", 0.4464, 0.6245, 0.3373], ["P", "4e", 0.345, 0.6466, 0.5912]], "relaxed_in": "r²SCAN+rVV10", "starting_structure": "a guess, made by putting other elements into another crystal's structure, with its cell estimated from like compounds, by learned potentials and a fit to DFT's volumes"}, "values": {"band_gap_eV": 0.0, "band_gap_with_spin_orbit_eV": 0.0}, "ground_state": {"method": "r²SCAN+rVV10", "program": "dft", "energy_above_hull_meV_per_atom": 0, "band_gap_eV": 0.0, "band_gap_with_spin_orbit_eV": 0.0, "magnetic_order": "none"}, "notes_on_the_results": {"notes": ["The valence and conduction bands overlap, by at least 0.15 eV.", "When HSE06 is made self-consistent with spin–orbit coupling, any gap is still under 0.05 eV."]}, "run_times": {"this_property": ["HSE06 single point with band energies (12 atoms, 48 k-points, bands at 4 k-points): 39 s on 32 vCPUs (Intel Xeon).", "HSE06+SOC single point with band energies (12 atoms, 48 k-points, bands at 2 k-points): 33 min on 32 vCPUs (Intel Xeon).", "Together these used 18 vCPU-hours."]}}